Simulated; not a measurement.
{"material": "amorphous Si₆₃Ba₃₇ oxide", "nominal_atomic_percent": {"Ba": 14.07, "O": 61.98, "Si": 23.95}, "how_its_cells_were_made": "The learned potential PET-MAD-S 1.6 cooled 6 melts of about 100 atoms (starting temperature 3900 to 4200 K) at 86 to 93 K/ps, with its pressure corrected to DFT's, to 45% of their starting temperature, and then to 300 K in a few ps. VASP, in r²SCAN+rVV10 without spin, then relaxed each glass's atoms and volume at 0 K. Springs kept the hot anions from pairing. So fast a quench leaves more disorder than a real glass has, and the composition may really crystallise or unmix.", "cell": "Number 4 of 6. One cell's values scatter about the glass's.", "atoms_in_the_cell": {"Ba": 14, "O": 62, "Si": 24}, "structure": {"method": "A learned potential's quench, last relaxed in r²SCAN+rVV10 by our DFT code.", "cubic_cell_side_angstrom": 11.711, "positions_angstrom": {"Ba": [[1.09, 4.55, 7.12], [2.95, 9.39, 6.41], [11.29, 1.3, 1.67], [10.37, 0.36, 6.17], [3.55, 2.82, 10.89], [6.22, 1.43, 5.89], [9.44, 8.53, 2.87], [2.96, 10.93, 11.62], [6.62, 9.72, 11.02], [7.23, 1.83, 9.91], [4.27, 6.78, 9.3], [0.15, 7.89, 0.19], [6.01, 4.62, 2.03], [9.73, 4.08, 4.24]], "O": [[5.78, 5.5, 6.74], [9.04, 6.87, 9.71], [3.04, 1.43, 1.36], [2.74, 2.2, 7.73], [2.64, 6.64, 6.46], [8.52, 1.41, 4.56], [0.19, 3.04, 9.76], [7.93, 5.17, 11.43], [7.04, 5.33, 8.96], [5.16, 1.92, 2.91], [6.51, 7.27, 10.58], [10.24, 4.0, 11.63], [0.29, 1.12, 4.27], [3.1, 3.61, 2.86], [11.32, 5.52, 9.71], [8.61, 4.29, 2.03], [4.25, 7.13, 1.88], [1.94, 0.25, 6.18], [7.11, 9.21, 1.84], [8.32, 11.29, 10.25], [10.45, 9.93, 11.27], [2.86, 11.36, 8.6], [0.23, 8.7, 2.75], [10.59, 0.79, 10.34], [0.36, 3.78, 2.71], [11.3, 8.05, 9.0], [1.74, 10.57, 4.09], [9.86, 8.68, 6.82], [2.02, 5.69, 1.68], [9.45, 3.71, 9.09], [0.95, 10.98, 1.55], [1.77, 5.37, 4.31], [4.15, 3.61, 6.12], [9.9, 6.47, 1.04], [5.04, 11.25, 7.18], [10.27, 10.49, 8.65], [5.83, 2.16, 0.41], [4.38, 5.73, 4.54], [3.33, 4.46, 8.58], [6.36, 3.99, 4.59], [5.11, 0.04, 9.96], [5.53, 11.32, 1.61], [10.6, 3.15, 6.68], [9.58, 6.75, 4.87], [7.6, 1.14, 2.07], [0.56, 0.93, 8.28], [6.97, 11.05, 3.82], [5.34, 2.65, 8.31], [1.5, 1.1, 10.8], [8.48, 1.76, 7.56], [2.72, 9.26, 2.03], [2.68, 7.33, 11.38], [7.92, 6.92, 6.97], [4.96, 9.34, 3.37], [4.44, 9.37, 9.02], [10.37, 6.21, 7.4], [2.99, 1.22, 4.07], [9.57, 11.22, 3.01], [3.0, 7.81, 4.15], [4.17, 5.15, 0.14], [8.22, 4.29, 6.84], [0.57, 9.72, 7.1]], "Si": [[1.27, 9.89, 2.65], [10.45, 6.67, 8.96], [3.26, 6.31, 0.76], [6.02, 1.22, 1.67], [8.27, 0.35, 3.37], [5.23, 4.67, 5.44], [9.22, 5.05, 0.78], [9.88, 10.96, 10.21], [10.68, 4.04, 10.1], [11.01, 9.26, 7.88], [3.5, 2.02, 2.75], [3.78, 8.35, 2.83], [2.92, 6.37, 4.92], [9.23, 3.17, 7.52], [9.43, 7.16, 6.38], [4.01, 3.28, 7.74], [2.08, 0.73, 7.71], [1.67, 0.43, 4.57], [6.19, 10.18, 2.66], [1.72, 4.55, 2.84], [7.27, 5.5, 7.36], [7.61, 6.21, 10.22], [4.53, 10.96, 8.67], [0.3, 1.39, 9.84]]}}, "density": {"method": "The volume that VASP's r²SCAN+rVV10 gave after the learned potential's quench.", "known_error": "It was 4% from the measured density (root mean square) in 45 oxide glasses and dense films.", "g_per_cm3": 3.71}, "thermal_conductivity": {"method": "Calculated by the harmonic theory of Allen and Feldman, in r²SCAN+rVV10 without spin, by our plane-wave PAW DFT code. That relaxed the cell's atoms again at its volume, to 0.003 eV/Å, and found its force constants by perturbation theory, at 500 eV and Γ. They were interpolated to 4×4×4 wavevectors, with the long-ranged forces of the Born charges. A mode's diffusivity sums its couplings to the others by the heat flux, and we gave that sum's delta function a Gaussian's standard deviation of 1.2 meV, which is four spacings of the lower half of the modes. The modes have Bose–Einstein statistics, and the structure is frozen at every temperature. Anharmonicity, the long free paths of sound waves, any electrons' heat and a film's interfaces are left out.", "known_error": "It usually reads low, and it failed its check on films. For about 55 bulk oxide glasses at room temperature, it gave a median 0.8 of the measured value, and 0.65 to 1.1 for eight in ten. About a quarter of those were measured as diffusivities, which we multiplied by our own heat capacities. For 19 oxide and nitride films the median was 0.8 too, but that range was 0.5 to 1.6, and it predicted the changes between one laboratory's films no better than assuming none. In–Zn and In–Ga–Zn oxides read 0.45 to 0.75, and no oxide of Hf or Zr could be checked. Other temperatures are nearly unchecked, and the cold values can be much lower still, as Si₃N₄'s was at 100 K.", "at_300_k_w_per_m_k": 0.473, "along_x_y_and_z_at_300_k_w_per_m_k": [0.433, 0.568, 0.418], "by_temperature_w_per_m_k": {"100 K": 0.288, "150 K": 0.359, "200 K": 0.408, "250 K": 0.445, "300 K": 0.473, "400 K": 0.514, "500 K": 0.54, "600 K": 0.558}}, "dielectric_response": {"method": "Perturbation theory in r²SCAN+rVV10 by our DFT code, on a shifted 2×2×2 mesh, with the ions' part from the harmonic modes at Γ. One soft mode can dominate that part in a cell.", "known_error": "These weren't themselves checked against measurements. In 356 oxide cells both constants were a median 2% above those of a method in VASP, whose static constant erred by about 25% against measured oxides. That one was 1.6 to 1.8 times too high for five of nine films with much La or Zr, and only 0.4 to 0.6 of the four highest measured constants, those of Nb₂O₅, SrTa₂O₆, LaLuO₃ and a bismuth borate.", "electronic_dielectric_constant": 2.62, "static_dielectric_constant": 9.87, "mean_born_charges_e": {"Ba": 2.62, "O": -1.78, "Si": 3.07}}, "run_times": ["r²SCAN+rVV10 relaxation, perturbation theory with a field and Allen–Feldman sums in our DFT code (100 atoms): 565 s on 16 vCPUs (AMD EPYC)."]}